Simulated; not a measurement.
{"formula": "MnNi2PdN", "space_group": "P4/mmm", "property": "magnetic ground state among collinear orders", "method": {"name": "r²SCAN", "program": "dft", "known_error": "On metals of V to Ni other than oxides and halides in our tests, it told rightly whether a magnet has a net moment or is an antiferromagnet in 82 of 96, made strong magnets' net moments 14% too large on average, and gave moments to 13 of 22 that have no magnetic order. Its competing phases and elements may have used any of our builds. Put on one zero, their energies agreed within 0.13 meV per atom in nine of ten, but about one magnetic run in fifty ended in another state."}, "notes": ["The moments are spins alone, and a site's is that within a sphere whose radius is about 0.4 of its atom's shortest bond.", "Moments that are too large can reverse the polarisation's sign, as they do in iron.", "In our tests r²SCAN made most magnetic metals' net moments too large, a few by over half. A weak moment can be several times too large, and even a large one may not be real."], "caution": "Some of these results are doubtful; see the notes after them.", "values": {"magnetic_order": "ferromagnetic", "kind_of_order_is_decided_in_this_method": false, "net_moment_μB_per_formula_unit": 4.97, "magnetisation_T": 1.03, "site_moments_μB": {"Mn": 3.3, "Ni": 0.5, "Pd": 0.31, "N": -0.07}, "spin_polarisation_at_fermi_level_percent": -38, "list_of_orders": [{"order": "parallel spins", "energy_meV_per_magnetic_atom": 0}, {"order": "spins opposed in half of the Mn–Mn pairs at 3.78 Å, none at 3.94 Å and half at 5.35 Å", "energy_meV_per_magnetic_atom": 2.8}, {"order": "spins opposed in half of the Mn–Mn pairs at 3.78 Å, none at 3.94 Å and all at 5.35 Å", "energy_meV_per_magnetic_atom": 3.4}, {"order": "spins opposed in all of the Mn–Mn pairs at 3.78 Å, none at 3.94 Å and none at 5.35 Å", "energy_meV_per_magnetic_atom": 9.2}, {"order": "spins opposed in half of the Mn–Mn pairs at 3.78 Å, all at 3.94 Å and all at 5.35 Å", "energy_meV_per_magnetic_atom": 18.0}]}, "structure": {"cell": {"a": 3.784, "c": 3.939}, "sites": [["Mn", "1a", 0, 0, 0], ["Ni", "2e", 0, 0.5, 0.5], ["Pd", "1c", 0.5, 0.5, 0], ["N", "1b", 0, 0, 0.5]], "relaxed_in": "r²SCAN", "starting_structure": "a calculated one from the Alexandria database"}, "ground_state": {"method": "r²SCAN", "program": "dft", "energy_above_hull_meV_per_atom": 0}, "notes_on_the_results": {"notes": ["By their coarse meshes of k-points, the list's energies can be several meV off.", "The polarisation is averaged over about 0.1 eV, and is negative since it favours the minority spin.", "The magnetic order is undecided, since the lowest states are too close to rank with confidence. One of them has opposed spins and no net moment, and the values are for another. The pairs that N bridges at over 140° are Ni–N–Ni at 3.78 Å (180°); and Mn–N–Mn at 3.94 Å (180°).", "This is the lowest state found from eight collinear starts. The list's distances and energies, per Mn or Ni atom, are from rougher runs with fewer k-points, on the structure relaxed from parallel spins. With the two compared states relaxed and with the full k-points, the best other state (spins opposed in half of the pairs at 3.78 Å, none at 3.94 Å and all at 5.35 Å) lies 0.7 meV per Mn or Ni atom higher. The list leaves out further states, from +32 up."]}}